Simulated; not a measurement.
{"subject": "A step of wet etching: the Si–N bond of Si(NH₂)F₂–NH₂, attacked in water by OH⁻, with 3 further water molecules", "context": "The cluster is a free molecule that stands for one site of silicon nitride, with no lattice to hold it. The etchant is met in TMAH, KOH and ammonia baths. Clusters and etchants are crossed systematically, so this needn't be a workable etch, and one step's rate isn't a film's etch rate.", "cluster_smiles": "N[Si:1](F)(F)[NH2:2]", "etchant_smiles": "[OH-:3]", "numbered_atoms": "1 is the centre, 2 leaves it, and 3 or an atom like it attacks. Protons on N, O, S and halogens are free to move, so the names are of the starting forms.", "total_charge": -1, "method": {"search": "A learned potential (OrbMol-v2), with a correction for the solvent that we fitted to DFT, searched at random for the complexes, intermediates and saddles, with protons passing directly or by way of the other molecules. It kept only paths on which the named etchant breaks the named bond, though a water may bind the centre too, and which leave the cluster's other bonds whole. So an attack by another of the molecules, on another bond or on a capping group may be faster. Most of that search ran on a quicker network that we taught to copy the potential, which then refined the lowest. All structures are closed shells, so no path by way of radicals, or of the solid's own electrons and holes, was searched.", "structures_and_vibrations": "B3LYP-D4 in PySCF, in a C-PCM continuum of water with SMD's radii (but at least 2 Å for metals), then converged the lowest candidates, followed each saddle downhill to both its ends by relaxations in short steps, and gave the vibrations, by differences of its forces. Its basis is def2-SVP on H to F, and def2-TZVP on heavier atoms without the main groups' f functions, with diffuse functions on N, chalcogens and halogens. Every structure, vibration and energy here is from DFT or beyond. ", "energies": "Final energies are single points by PySCF, in the def2-TZVPD basis with density fitting, in SMD's continuum of water at 25 °C, with SMD18's radii for Br and I and at least 2 Å for each metal. Elements past Kr have def2's scalar-relativistic core potentials, and there is no other relativity, no spin–orbit coupling and no counterpoise correction. The second continuum is C-PCM, with 1.2 times the van der Waals radii (1.32 Å for H, and at least 2.4 Å for metals) and no surface tensions. The values in a vacuum are on the same structures. There most ions with two or more negative charges don't bind their last electrons, which only the basis holds in. CCSD(T) is a composite estimate of its basis limit in a vacuum, with ωB97M-V's solvation energy added: Hartree–Fock in quadruple zeta, MP2's correlation extrapolated from triple and quadruple zeta (both by PySCF), and Psi4's DLPNO-CCSD(T) less its local MP2 in triple zeta, with its normal cut-offs, but for a tight one on pairs and looser ones on triples. The bases are jun-cc-pV(n+d)Z for H, B to F and Al to Cl, cc-pwCVnZ for the d block, and aug-cc-pwCVnZ less its highest diffuse shell for the heavier p block, with core potentials from Cu on. The d block's outer cores and the heavier p block's d shells are correlated, and other cores are frozen. On 14 small reactions of ours, the local approximation was 0.014 eV (0.6% of their mean size) from canonical CCSD(T) on average, and at most 0.04 eV (3%), and bound every complex a little too weakly.", "charges_and_bond_orders": "Charges, Wiberg's bond orders (both in intrinsic atomic orbitals) and frontier levels are ωB97M-V's in SMD. Atoms are numbered by their lines in that point's own structure, and angles are in degrees.", "free_energies": "A free energy adds to each method's energy the zero-point and thermal terms of a rigid rotor and harmonic oscillator, with Grimme's free-rotor entropy for soft modes, at 1 mol/L. Each state is the lowest arrangement that was found for it, with no symmetry number or entropy of conformers, so values are for one bond. Changes of conformer and of hydrogen bonds, the moves of protons away from an intermediate's centre or within the reactants' and products' complexes, and a metal's uptake of water are all taken to be fast.", "barriers_and_rates": "The barrier is the largest rise in free energy along the path, from the separate reactants, their complex, or any intermediate that is reached before that rise's top. B3LYP-D4, with estimated thermal terms, judges which minima off the path are so reached. But where such a minimum seemed deep enough to raise the barrier, and its way in lay within about 30 kJ/mol of that top, ωB97M-V at 25 °C settles it for all methods. Every method's barrier is along the path that is lowest by ωB97M-V, which needn't be its own lowest. Rates are Eyring's, with no tunnelling or recrossing. The continuum is that of pure water at 25 °C at every temperature, which is a rough stand-in for a hot or concentrated bath, and its own entropy is counted in the energy. Bringing molecules together costs a gas's entropy here, so a barrier from the separate reactants probably grows too fast with temperature, by roughly 15 kJ/mol in 100 K, and these rates give no reliable activation energy."}, "known_errors": "These calculations missed their check against measurements, in every method. On 31 measured rates of molecules in water, ωB97M-V's barriers are 13 kJ/mol (17%) off on average, which is over a hundredfold in rate. It orders 49 of 53 clearly different pairs of molecules' rates rightly, but its differences are about as far off as the measured ones are large. Against 19 etch rates of Si, Ge and their compounds, each taken as one site's barrier, it's 27 kJ/mol (30%) off, and orders only 16 of 21 clear pairs rightly, so it doesn't predict selectivities. Its 22 activation energies are 30 kJ/mol (51%) too low on average. No molecule tested an oxidation, fluoride's attack on Si, or any bond of Si or Ge but Si–O, and nothing tested HfO₂, ZrO₂, a low-k film or any III–V compound but AlN. For Si–N bonds, ωB97M-V's barriers are 38 kJ/mol (40%) too low on average against six etch rates of silicon nitride, and they wrongly make it faster than silica in dilute HF. Water's own path also runs in such a bath, so a barrier above water's doesn't mean that this etchant slows the step. In our own tests, three new searches in place of the one, with an earlier and less thorough way of following them up, moved 102 barriers by 4 kJ/mol (6%) on average, 13 of them by over 10, and by at most 26. Converging and vibrating the structures again in a triple-zeta basis on every atom moved 21 smaller cases' barriers by 1.2 kJ/mol (1.4%) on average, and by at most 4. The forces leave out the grid's response. Adding it, on a finer grid, moved 34 structures' free energies by 0.3 kJ/mol on average (0.4% of a typical barrier), and by at most 3.", "separate_reactants": {"about": "The zero of every level is the cluster alone at 1 mol/L, and the etchant together with its waters at 1 mol/L, each in the continuum.", "cluster": {"centre": "Si2", "centre's_charge": 1.96, "centre's_neighbours": [{"atoms": "Si2–N3", "group": "NH₂, which leaves", "length_ang": 1.676, "bond_order": 0.88, "charge": -1.07, "hydrogen_bonds_accepted": 0}, {"atoms": "Si2–N1", "group": "NH₂", "length_ang": 1.676, "bond_order": 0.88, "charge": -1.07, "hydrogen_bonds_accepted": 0, "angle_from_the_leaving_atom": 113}, {"atoms": "Si2–F4", "group": "F", "length_ang": 1.619, "bond_order": 0.61, "charge": -0.59, "hydrogen_bonds_accepted": 0, "angle_from_the_leaving_atom": 105}, {"atoms": "Si2–F5", "group": "F", "length_ang": 1.619, "bond_order": 0.61, "charge": -0.59, "hydrogen_bonds_accepted": 0, "angle_from_the_leaving_atom": 116}], "highest_filled_eV": -10.347, "lowest_empty_eV": 0.839}, "etchant_with_its_waters": {"molecules": "OH⁻ + 3 H₂O", "highest_filled_eV": -9.85}}, "mechanism": "associative: the centre takes a new group, and the bond breaks afterwards", "lowest_path_found": [{"point": "the reactants' complex", "molecules": "SiH₄N₂F₂ + OH⁻ + 3 H₂O", "free_energy_at_25_C_kJ_per_mol": {"ωB97M-V": 34.3, "PBE0-D3(BJ)": 31.1, "r²SCAN-D4": 30.0, "LC-ωPBE-D3(BJ)": 38.6, "CCSD(T)": 36.4, "ωB97M-V in C-PCM": 31.3}, "energy_without_thermal_terms_by_ωB97M-V_kJ_per_mol": -27.5, "centre": "Si2", "centre's_charge": 1.95, "centre's_neighbours": [{"atoms": "Si2–N5", "group": "NH₂, which leaves", "length_ang": 1.683, "bond_order": 0.85, "charge": -1.06, "hydrogen_bonds_accepted": 1}, {"atoms": "Si2–N1", "group": "NH₂", "length_ang": 1.67, "bond_order": 0.9, "charge": -1.08, "hydrogen_bonds_accepted": 0, "angle_from_the_leaving_atom": 113}, {"atoms": "Si2–F3", "group": "F", "length_ang": 1.622, "bond_order": 0.6, "charge": -0.6, "hydrogen_bonds_accepted": 0, "angle_from_the_leaving_atom": 105}, {"atoms": "Si2–F4", "group": "F", "length_ang": 1.621, "bond_order": 0.61, "charge": -0.59, "hydrogen_bonds_accepted": 0, "angle_from_the_leaving_atom": 116}]}, {"point": "saddle 1", "what": "Between the two ends of its descents, Si2–O8 forms and H17 moves from O8 to O6.", "unstable_mode_per_cm": "73i", "that_mode_mostly_changes": ["Si2–O8"], "free_energy_at_25_C_kJ_per_mol": {"ωB97M-V": 42.3, "PBE0-D3(BJ)": 43.9, "r²SCAN-D4": 39.6, "LC-ωPBE-D3(BJ)": 48.5, "CCSD(T)": 45.6, "ωB97M-V in C-PCM": 41.6}, "energy_without_thermal_terms_by_ωB97M-V_kJ_per_mol": -17.3, "centre": "Si2", "centre's_charge": 1.95, "centre's_neighbours": [{"atoms": "Si2–N5", "group": "NH₂, which leaves", "length_ang": 1.697, "bond_order": 0.82, "charge": -1.04, "hydrogen_bonds_accepted": 1}, {"atoms": "Si2–N1", "group": "NH₂", "length_ang": 1.68, "bond_order": 0.87, "charge": -1.07, "hydrogen_bonds_accepted": 0, "angle_from_the_leaving_atom": 117}, {"atoms": "Si2–F3", "group": "F", "length_ang": 1.621, "bond_order": 0.61, "charge": -0.6, "hydrogen_bonds_accepted": 0, "angle_from_the_leaving_atom": 106}, {"atoms": "Si2–F4", "group": "F", "length_ang": 1.623, "bond_order": 0.61, "charge": -0.59, "hydrogen_bonds_accepted": 0, "angle_from_the_leaving_atom": 112}, {"atoms": "Si2–O8", "group": "OH₂", "length_ang": 3.024, "bond_order": 0.05, "charge": -0.85, "hydrogen_bonds_accepted": 0, "angle_from_the_leaving_atom": 71}]}, {"point": "intermediate 1", "what": "an adduct", "molecules": "SiH₅N₂OF₂⁻ + 3 H₂O", "free_energy_at_25_C_kJ_per_mol": {"ωB97M-V": -37.2, "PBE0-D3(BJ)": -33.8, "r²SCAN-D4": -38.3, "LC-ωPBE-D3(BJ)": -32.5, "CCSD(T)": -35.6, "ωB97M-V in C-PCM": -37.1}, "energy_without_thermal_terms_by_ωB97M-V_kJ_per_mol": -122.2, "centre": "Si2", "centre's_charge": 1.87, "centre's_neighbours": [{"atoms": "Si2–N5", "group": "NH₂, which leaves", "length_ang": 1.757, "bond_order": 0.72, "charge": -1.01, "hydrogen_bonds_accepted": 1}, {"atoms": "Si2–N1", "group": "NH₂", "length_ang": 1.752, "bond_order": 0.73, "charge": -1.01, "hydrogen_bonds_accepted": 1, "angle_from_the_leaving_atom": 121}, {"atoms": "Si2–F3", "group": "F", "length_ang": 1.721, "bond_order": 0.47, "charge": -0.67, "hydrogen_bonds_accepted": 0, "angle_from_the_leaving_atom": 90}, {"atoms": "Si2–F4", "group": "F", "length_ang": 1.776, "bond_order": 0.43, "charge": -0.65, "hydrogen_bonds_accepted": 1, "angle_from_the_leaving_atom": 89}, {"atoms": "Si2–O9", "group": "OH", "length_ang": 1.689, "bond_order": 0.69, "charge": -0.93, "hydrogen_bonds_accepted": 0, "angle_from_the_leaving_atom": 119}]}, {"point": "saddle 2", "what": "Between the two ends of its descents, H16 moves from O6 to N5.", "unstable_mode_per_cm": "466i", "that_mode_mostly_changes": ["O6–H16", "N5–H16"], "free_energy_at_25_C_kJ_per_mol": {"ωB97M-V": -14.5, "PBE0-D3(BJ)": -15.5, "r²SCAN-D4": -24.2, "LC-ωPBE-D3(BJ)": -13.8, "CCSD(T)": -12.0, "ωB97M-V in C-PCM": -14.6}, "energy_without_thermal_terms_by_ωB97M-V_kJ_per_mol": -89.4, "centre": "Si2", "centre's_charge": 1.89, "centre's_neighbours": [{"atoms": "Si2–N5", "group": "NH₃, which leaves", "length_ang": 1.828, "bond_order": 0.57, "charge": -0.86, "hydrogen_bonds_accepted": 0}, {"atoms": "Si2–N1", "group": "NH₂", "length_ang": 1.707, "bond_order": 0.84, "charge": -1.04, "hydrogen_bonds_accepted": 0, "angle_from_the_leaving_atom": 121}, {"atoms": "Si2–F3", "group": "F", "length_ang": 1.749, "bond_order": 0.45, "charge": -0.65, "hydrogen_bonds_accepted": 1, "angle_from_the_leaving_atom": 88}, {"atoms": "Si2–F4", "group": "F", "length_ang": 1.708, "bond_order": 0.48, "charge": -0.66, "hydrogen_bonds_accepted": 0, "angle_from_the_leaving_atom": 89}, {"atoms": "Si2–O7", "group": "OH", "length_ang": 1.686, "bond_order": 0.68, "charge": -0.89, "hydrogen_bonds_accepted": 1, "angle_from_the_leaving_atom": 114}], "other_changing_bonds": [{"atoms": "N5–H16", "length_ang": 1.188, "bond_order": 0.55}, {"atoms": "O6–H16", "length_ang": 1.357, "bond_order": 0.32}]}, {"point": "intermediate 2", "what": "an adduct", "molecules": "SiH₆N₂OF₂ + OH⁻ + 2 H₂O", "free_energy_at_25_C_kJ_per_mol": {"ωB97M-V": -23.3, "PBE0-D3(BJ)": -22.3, "r²SCAN-D4": -30.4, "LC-ωPBE-D3(BJ)": -21.2, "CCSD(T)": -21.3, "ωB97M-V in C-PCM": -26.7}, "energy_without_thermal_terms_by_ωB97M-V_kJ_per_mol": -100.0, "centre": "Si2", "centre's_charge": 1.89, "centre's_neighbours": [{"atoms": "Si2–N5", "group": "NH₃, which leaves", "length_ang": 1.987, "bond_order": 0.42, "charge": -0.78, "hydrogen_bonds_accepted": 0}, {"atoms": "Si2–N1", "group": "NH₂", "length_ang": 1.713, "bond_order": 0.81, "charge": -1.06, "hydrogen_bonds_accepted": 0, "angle_from_the_leaving_atom": 88}, {"atoms": "Si2–F3", "group": "F", "length_ang": 1.661, "bond_order": 0.55, "charge": -0.62, "hydrogen_bonds_accepted": 0, "angle_from_the_leaving_atom": 85}, {"atoms": "Si2–F4", "group": "F", "length_ang": 1.704, "bond_order": 0.5, "charge": -0.66, "hydrogen_bonds_accepted": 0, "angle_from_the_leaving_atom": 174}, {"atoms": "Si2–O6", "group": "OH", "length_ang": 1.648, "bond_order": 0.76, "charge": -0.98, "hydrogen_bonds_accepted": 0, "angle_from_the_leaving_atom": 92}]}, {"point": "saddle 3", "what": "Between the two ends of its descents, Si2–N5 breaks and H20 moves from O6 to O9.", "unstable_mode_per_cm": "40i", "that_mode_mostly_changes": ["Si2–N5"], "free_energy_at_25_C_kJ_per_mol": {"ωB97M-V": -17.2, "PBE0-D3(BJ)": -10.2, "r²SCAN-D4": -17.6, "LC-ωPBE-D3(BJ)": -8.9, "CCSD(T)": -14.9, "ωB97M-V in C-PCM": -15.6}, "energy_without_thermal_terms_by_ωB97M-V_kJ_per_mol": -78.1, "centre": "Si2", "centre's_charge": 1.89, "centre's_neighbours": [{"atoms": "Si2–N5", "group": "NH₃, which leaves", "length_ang": 2.544, "bond_order": 0.17, "charge": -0.82, "hydrogen_bonds_accepted": 0}, {"atoms": "Si2–N1", "group": "NH₂", "length_ang": 1.714, "bond_order": 0.8, "charge": -1.07, "hydrogen_bonds_accepted": 0, "angle_from_the_leaving_atom": 80}, {"atoms": "Si2–F3", "group": "F", "length_ang": 1.644, "bond_order": 0.56, "charge": -0.62, "hydrogen_bonds_accepted": 0, "angle_from_the_leaving_atom": 78}, {"atoms": "Si2–F4", "group": "F", "length_ang": 1.674, "bond_order": 0.53, "charge": -0.64, "hydrogen_bonds_accepted": 0, "angle_from_the_leaving_atom": 169}, {"atoms": "Si2–O6", "group": "O", "length_ang": 1.582, "bond_order": 1.0, "charge": -1.14, "hydrogen_bonds_accepted": 1, "angle_from_the_leaving_atom": 86}], "other_changing_bonds": [{"atoms": "O6–H20", "length_ang": 1.463, "bond_order": 0.23}, {"atoms": "O9–H20", "length_ang": 1.049, "bond_order": 0.62}]}, {"point": "the products' complex", "molecules": "SiH₄NO₂F₂⁻ + NH₃ + 2 H₂O", "free_energy_at_25_C_kJ_per_mol": {"ωB97M-V": -79.1, "PBE0-D3(BJ)": -72.1, "r²SCAN-D4": -80.7, "LC-ωPBE-D3(BJ)": -73.1, "CCSD(T)": -78.0, "ωB97M-V in C-PCM": -82.7}, "energy_without_thermal_terms_by_ωB97M-V_kJ_per_mol": -156.8, "centre": "Si2", "centre's_charge": 1.9, "centre's_neighbours": [{"atoms": "Si2–N5", "group": "NH₃, which leaves", "length_ang": 3.912, "bond_order": 0, "charge": -0.84, "hydrogen_bonds_accepted": 1}, {"atoms": "Si2–N1", "group": "NH₂", "length_ang": 1.75, "bond_order": 0.72, "charge": -1.02, "hydrogen_bonds_accepted": 1}, {"atoms": "Si2–F3", "group": "F", "length_ang": 1.749, "bond_order": 0.46, "charge": -0.68, "hydrogen_bonds_accepted": 0}, {"atoms": "Si2–F4", "group": "F", "length_ang": 1.723, "bond_order": 0.47, "charge": -0.68, "hydrogen_bonds_accepted": 0}, {"atoms": "Si2–O7", "group": "OH", "length_ang": 1.69, "bond_order": 0.69, "charge": -0.93, "hydrogen_bonds_accepted": 0}, {"atoms": "Si2–O8", "group": "OH", "length_ang": 1.678, "bond_order": 0.69, "charge": -0.91, "hydrogen_bonds_accepted": 1}]}], "barrier": {"at_25_C_kJ_per_mol": {"ωB97M-V": 42.3, "PBE0-D3(BJ)": 43.9, "r²SCAN-D4": 39.6, "LC-ωPBE-D3(BJ)": 48.5, "CCSD(T)": 45.6, "ωB97M-V in C-PCM": 41.6}, "range_over_the_methods_kJ_per_mol": 8.9, "that_range_as_percent_of_ωB97M-V's_barrier": 21, "by_ωB97M-V_it_runs": "from the separate reactants to saddle 1", "its_parts_by_ωB97M-V_kJ_per_mol": {"energy_in_a_vacuum": -57.2, "the_continuum": 39.9, "zero_point_energy": 8.2, "thermal_enthalpy": -1.2, "minus_T_times_entropy": 52.5}, "the_same_rise_by_the_structures'_B3LYP-D4_kJ_per_mol": 42.8}, "rates": [{"celsius": 25, "barrier_by_ωB97M-V_kJ_per_mol": 42.3, "log10_of_the_rate_per_second_with_1_mol_per_L_of_etchant": {"ωB97M-V": 5.4, "PBE0-D3(BJ)": 5.1, "r²SCAN-D4": 5.9, "LC-ωPBE-D3(BJ)": 4.3, "CCSD(T)": 4.8, "ωB97M-V in C-PCM": 5.5}, "log10_of_the_dilute_rate_constant_from_the_separate_reactants_by_ωB97M-V_L_per_mol_s": 5.4}, {"celsius": 80, "barrier_by_ωB97M-V_kJ_per_mol": 52.1, "log10_of_the_rate_per_second_with_1_mol_per_L_of_etchant": {"ωB97M-V": 5.2, "PBE0-D3(BJ)": 4.9, "r²SCAN-D4": 5.6, "LC-ωPBE-D3(BJ)": 4.2, "CCSD(T)": 4.7, "ωB97M-V in C-PCM": 5.3}}], "net_reaction": {"about": "That bond's reaction with the neutral reagent, between separate molecules in the continuum with no explicit water, each at 1 mol/L but for water, which is pure. Against eight measured equilibria, ωB97M-V's net reactions are 28 kJ/mol (109%) too favourable for the four in which HF replaces a borate's OH, and 6 (47%) off on average for the rest.", "smiles": "N[Si](N)(F)F + O >> N + N[Si](O)(F)F", "free_energy_at_25_C_kJ_per_mol": {"ωB97M-V": -37.9, "PBE0-D3(BJ)": -35.7, "r²SCAN-D4": -40.7, "LC-ωPBE-D3(BJ)": -34.4, "CCSD(T)": -38.5, "ωB97M-V in C-PCM": -43.6}, "energy_without_thermal_terms_by_ωB97M-V_kJ_per_mol": -27.9}, "other_saddles_or_held_points": {"about": "These are the structures' own B3LYP-D4 energies, with no thermal terms, above the reactants' complex. None is on the paths above.", "list": [{"between": ["the products' complex", "an adduct"], "is_a_saddle": true, "energy_kJ_per_mol": -64.2, "changing_bonds_ang": ["Si–N 2.45"]}, {"between": ["intermediate 2", "an adduct"], "is_a_saddle": true, "energy_kJ_per_mol": -54.9, "changing_bonds_ang": ["O–H 1.19", "O–H 1.24"]}, {"between": ["intermediate 1", "an adduct"], "is_a_saddle": true, "energy_kJ_per_mol": -27.8, "changing_bonds_ang": ["N–H 1.29", "O–H 1.76", "O–H 1.23"]}, {"between": ["intermediate 1", "an adduct"], "is_a_saddle": true, "energy_kJ_per_mol": -26.8, "changing_bonds_ang": ["N–H 1.28", "O–H 1.77", "O–H 1.23"]}, {"between": ["intermediate 1", "an adduct"], "is_a_saddle": true, "energy_kJ_per_mol": 6.4, "changing_bonds_ang": ["O–H 1.29", "O–H 1.04", "O–H 1.50", "O–H 1.15"]}, {"between": ["the reactants' complex", "an adduct"], "is_a_saddle": true, "energy_kJ_per_mol": 23.2, "changing_bonds_ang": ["Si–O 2.85"]}]}, "starts_in_the_search": 8137, "series": ["Si–NH₂, with NH₂ or F on the centre, in which what changes is the number of F groups on the centre", "Si(NH₂)F₂–NH₂ with each etchant"], "structures_ang": {"the separate cluster": ["N -0.305 1.203 0.773", "Si 0.489 -0.055 0.002", "N -0.561 -1.105 -0.774", "F 1.579 0.360 -1.120", "F 1.455 -0.704 1.128", "H -1.067 1.712 0.331", "H 0.102 1.713 1.554", "H -1.418 -1.436 -0.336", "H -0.275 -1.687 -1.558"], "the reactants' complex": ["N 2.018 -0.031 -0.410", "Si 1.652 -1.583 0.087", "F 1.692 -2.730 -1.059", "F 2.891 -2.068 1.013", "N 0.124 -1.701 0.783", "O -1.746 1.615 -0.025", "O -2.000 -0.787 -1.115", "O -0.898 0.703 2.250", "O 0.228 2.031 -1.641", "H 1.353 0.608 -0.862", "H 2.981 0.287 -0.492", "H -0.197 -0.958 1.419", "H -0.266 -2.610 1.026", "H -2.471 2.256 -0.010", "H -1.996 0.147 -0.740", "H -1.296 -1.222 -0.595", "H -1.244 1.115 1.383", "H -0.170 1.276 2.530", "H -0.583 1.917 -1.030", "H -0.071 1.733 -2.512"], "saddle 1": ["N 1.587 -0.315 -0.779", "Si 1.464 -1.407 0.492", "F 2.324 -2.704 0.040", "F 2.289 -0.943 1.810", "N -0.084 -1.987 0.875", "O -1.800 1.373 -0.349", "O -2.015 -1.123 -1.189", "O -0.198 0.844 1.641", "O 0.162 2.377 -1.695", "H 0.970 0.490 -0.889", "H 2.506 -0.122 -1.175", "H -0.616 -1.464 1.569", "H -0.177 -2.991 1.031", "H -2.573 1.925 -0.164", "H -2.007 -0.159 -0.899", "H -1.364 -1.535 -0.583", "H -0.846 1.091 0.898", "H 0.447 1.565 1.658", "H -0.647 2.046 -1.166", "H 0.579 3.040 -1.126"], "intermediate 1": ["N 1.344 0.423 -0.953", "Si -0.353 0.324 -1.376", "F -0.070 -1.094 -2.310", "F -0.643 1.778 -0.400", "N -1.488 -0.556 -0.364", "O 1.785 -0.493 1.673", "O 0.191 1.775 2.232", "O -0.454 -2.145 1.666", "O -0.926 1.117 -2.753", "H 1.707 1.357 -0.769", "H 1.987 -0.075 -1.566", "H -2.161 0.014 0.147", "H -1.987 -1.307 -0.840", "H 1.675 -0.219 0.719", "H 0.788 0.996 2.175", "H -0.158 1.848 1.320", "H 1.081 -1.172 1.783", "H -0.306 -3.018 1.272", "H -1.202 2.026 -2.572", "H -0.809 -1.578 0.915"], "saddle 2": ["N -0.055 1.593 -2.530", "Si 0.127 0.886 -0.987", "F -1.551 0.396 -0.987", "F 1.788 1.280 -0.925", "N 0.564 -0.881 -0.817", "O 0.312 -1.720 1.571", "O -0.092 1.683 0.482", "O 1.394 0.501 2.594", "O -2.301 -1.209 1.240", "H 0.697 2.085 -3.002", "H 0.969 1.078 1.927", "H -0.055 -1.481 -1.368", "H 1.521 -1.073 -1.123", "H 0.651 -2.623 1.643", "H -1.003 1.650 0.808", "H 0.477 -1.288 0.295", "H -0.942 1.642 -3.019", "H 1.067 -0.399 2.313", "H -1.357 -1.474 1.433", "H -2.212 -0.645 0.451"], "intermediate 2": ["N 1.042 2.429 -0.395", "Si -0.233 1.660 0.451", "F -0.257 1.693 2.112", "F -1.178 3.077 0.411", "N 0.942 0.074 0.674", "O -1.437 0.753 -0.213", "O 1.080 -1.405 -1.988", "O -0.657 -2.287 1.763", "O -1.153 -1.776 -0.729", "H 1.900 1.976 -0.695", "H 0.936 3.361 -0.785", "H 1.204 -0.358 -0.225", "H 1.810 0.312 1.163", "H 0.921 -0.739 -2.673", "H 0.165 -1.592 -1.581", "H 0.484 -0.668 1.224", "H -1.397 -1.947 2.286", "H -0.934 -2.155 0.792", "H -1.915 -2.170 -1.176", "H -1.322 -0.238 -0.415"], "saddle 3": ["N 0.652 2.405 -0.717", "Si -0.909 1.952 -0.173", "F -1.264 2.532 1.325", "F -1.738 3.159 -0.984", "N 0.526 0.489 1.335", "O -1.678 0.621 -0.545", "O 2.159 -1.169 -1.168", "O -0.861 -2.938 1.404", "O -0.527 -1.576 -0.940", "H 1.447 1.783 -0.618", "H 0.719 2.969 -1.561", "H 1.154 -0.144 0.837", "H 1.092 1.015 2.003", "H 2.573 -1.953 -0.779", "H 1.185 -1.348 -1.112", "H -0.111 -0.095 1.879", "H -1.697 -2.617 1.771", "H -0.766 -2.456 0.543", "H -0.956 -1.979 -1.709", "H -1.000 -0.652 -0.790"], "the products' complex": ["N -0.159 -0.585 -2.069", "Si 1.105 -0.078 -0.971", "F 1.153 -1.692 -0.299", "F 1.076 1.500 -1.660", "N 0.135 -1.001 2.705", "O -1.428 2.201 0.729", "O 2.749 -0.178 -1.353", "O 0.699 0.577 0.520", "O -2.634 0.180 -0.880", "H -0.249 -1.583 -2.249", "H -1.271 3.013 0.225", "H -0.512 -1.753 2.455", "H -0.311 -0.471 3.458", "H -1.783 -0.124 -1.295", "H 3.133 -1.025 -1.086", "H -0.590 1.670 0.634", "H 0.958 -1.451 3.113", "H 0.534 -0.062 1.275", "H -0.252 -0.065 -2.939", "H -2.349 0.927 -0.312"]}, "run_times": ["search by a learned potential (OrbMol-v2) plus a model of solvation, 2 runs (11 to 20 atoms): 298 to 976 s each on 16 vCPUs (AMD EPYC).", "convergence of saddles, with the descents to their ends, by B3LYP-D4 in C-PCM water, in PySCF, 9 runs (20 atoms): 229 to 556 s each on 8 vCPUs (AMD EPYC, Intel Xeon).", "relaxation of the lowest candidates by B3LYP-D4 in C-PCM water, in PySCF, 6 runs (20 atoms): 142 to 296 s each on 8 vCPUs (AMD EPYC, Intel Xeon).", "vibrations by B3LYP-D4 in C-PCM water, in PySCF, 7 runs (20 atoms): 283 to 423 s each on 16 vCPUs (AMD EPYC, Intel Xeon).", "def2-TZVPD single points in PySCF, in four functionals in SMD water, and in ωB97M-V also in C-PCM and a vacuum, 18 runs (3 to 20 atoms): 14 to 503 s each on 4 vCPUs (AMD EPYC, Intel Xeon).", "search by a learned potential (OrbMol-v2) plus a model of solvation, 4 runs (3 to 9 atoms): 10 to 204 s each on 4 vCPUs (AMD EPYC).", "relaxation of the lowest candidates by B3LYP-D4 in C-PCM water, in PySCF, 5 runs (3 to 11 atoms): 17 to 108 s each on 4 vCPUs (AMD EPYC, Intel Xeon).", "vibrations by B3LYP-D4 in C-PCM water, in PySCF, 5 runs (3 to 11 atoms): 7 to 103 s each on 4 vCPUs (AMD EPYC)."]}